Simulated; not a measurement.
{"formula": "Y3Pd2Sn3", "space_group": "P-62m", "property": "orbital make-up of the electronic states", "method": {"name": "r²SCAN, with Löwdin's projections of the states", "program": "our DFT code", "known_error": "In our tests on 61 crystals, our DFT code and VASP agreed within 0.05 eV on a centre and 1 point on a share nine times in ten, but another choice of orbitals often changes a share by 10 to 60% of itself, and typically moves a centre by 0.1 eV, or by 0.3 for an early metal's d and 0.7 for a metal's p."}, "notes": ["Our DFT code projects the states on free atoms' orbitals, made orthogonal by Löwdin's method, and our own script averages over energy, so counts and shares are approximate.", "A shell's centre is the mean energy of the middle 80% of its filled states, over all its element's atoms, and its marks are the means around their 10% and 90% points. Its count includes its share of the bonds, so a formally empty shell has one too.", "Energies are from the Fermi level, and states are counted down to −12 eV, or −17 for Y 4d, Sn 5s and Sn 5p. A shell may have gaps between its marks, so its centre is a mean and needn't be a level. Weight in a distant band can pull a mark far out, and the centre too.", "Densities of states are of both spins, and are converged to about 5%, except beside narrow peaks and in dips. Those at the Fermi level are averaged over about 0.1 eV, so beside a steep edge they take in its tail.", "The rest of the states lies in shells that aren't named, such as most elements' outer s, or in no orbital, as between the atoms. Most metals' empty p shells aren't projected on, so their neighbours' counts and shares take in part of that weight.", "The d shell of Y is wide enough to take in part of the neighbours' states, so its weight in the filled states and at the Fermi level can be too high.", "These states are calculated without spin–orbit coupling, which would split Sn 5p."], "caution": "The crystal's structure or ground state is in some doubt; see the notes after the results.", "values": {"filled_shells": {"Y 4d": {"electrons_per_atom": 2.1, "centre_eV": -2.52, "lower_mark_eV": -6.3, "upper_mark_eV": -0.4}, "Pd 4d": {"electrons_per_atom": 9.3, "centre_eV": -3.58, "lower_mark_eV": -4.3, "upper_mark_eV": -2.4}, "Sn 5s": {"electrons_per_atom": 1.4, "centre_eV": -7.53, "lower_mark_eV": -9.1, "upper_mark_eV": -3.0}, "Sn 5p": {"electrons_per_atom": 2.8, "centre_eV": -2.6, "lower_mark_eV": -5.2, "upper_mark_eV": -0.7}}, "states_at_the_fermi_level_per_eV_per_atom": 0.46, "mean_states_per_eV_per_atom_in_ranges_from_the_fermi_level": {"−1.5 to 0 eV": 0.48, "−0.3 to 0 eV": 0.44, "0 to 0.3 eV": 0.52, "0 to 1.5 eV": 0.55}, "shares_at_the_fermi_level_percent": {"Y 4d": 44, "Sn 5p": 31, "Pd 4d": 7, "Sn 5s": 4, "the rest": 14}, "states_at_the_fermi_level_per_eV_per_atom_of_its_element": {"Y 4d": 0.55, "Pd 4d": 0.13, "Sn 5s": 0.049, "Sn 5p": 0.38}}, "structure": {"cell": {"a": 7.613, "c": 3.747}, "sites": [["Y", "3f", 0.399, 0, 0], ["Pd", "2d", "1/3", "2/3", 0.5], ["Sn", "3g", 0.7471, 0, 0.5]], "relaxed_in": "r²SCAN", "starting_structure": "a calculated one from the Alexandria database"}, "ground_state": {"method": "r²SCAN", "program": "our DFT code", "energy_above_hull_meV_per_atom": 77, "magnetic_order": "none"}, "notes_on_the_results": {"notes": ["Within 1.5 eV of the Fermi level the density of states, per eV and atom and averaged over about 0.1 eV, is highest (0.71) at +1.10 eV. Within 1.5 eV of the Fermi level it is lowest (0.42) at −0.90 eV.", "The remaining notes are on the crystal's structure and ground state.", "Another structure of this formula, one built by analogy with a form of Y₃Pd₂Si₃, in space group Cmcm, lies 70 meV per atom below the crystal."]}, "run_times": {"this_property": ["Our DFT code, r²SCAN single point with density of states (8 atoms, 360 k-points, 1,800-point k-mesh for the density of states): 2.2 min on 4 vCPUs (Intel Xeon)."]}}